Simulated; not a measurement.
{"formula": "Ti2V2Mo3", "space_group": "R-3m", "property": "electric field gradients and quadrupole couplings", "method": {"name": "r²SCAN", "program": "dft", "known_error": "In our tests on 74 crystals, none a known magnet or with a U, 83 quadrupole couplings lay typically 10% from the measured ones, but small ones can be far off, and in four salts with nearly degenerate d orbitals Fe's Mössbauer splittings were mostly 1.6 to 3 times too large."}, "notes": ["The gradients are for atoms at rest. Vzz is the tensor's principal value of largest size. A coupling is the size of eQVzz/h, for the isotope's tabulated quadrupole moment Q (Stone, IAEA, INDC(NDS)-0833, 2021). A site's number counts its element's sites in the structure's order.", "The gradients are those of the magnetic state, whose order, uneven filling of the orbitals or slight distortion can give a site a gradient or an asymmetry that the structure's symmetry forbids. Where it makes a site's atoms differ, the largest is given. An NQR line leaves out the hyperfine field of that order, which would split it.", "The remaining notes are on the crystal's structure and ground state.", "r²SCAN can give a metal moments that are too large, or that the real one lacks, and can choose the wrong order."], "caution": "Some of these results are doubtful; see the notes after them.", "values": {"sites": {"Ti": {"Vzz_1e21_V_per_m2": 0.05, "asymmetry": 0.0, "isotope": "49Ti", "quadrupole_coupling_size_MHz": 0.288, "highest_NQR_line_MHz": 0.062}, "V": {"Vzz_1e21_V_per_m2": 0.09, "asymmetry": 0.0, "Vzz_axis": "along c (along its bonds to Mo and Ti)", "isotope": "51V", "quadrupole_coupling_size_MHz": 0.11, "highest_NQR_line_MHz": 0.024}, "Mo1": {"Vzz_1e21_V_per_m2": 0.36, "asymmetry": 0.0, "isotope": "95Mo", "quadrupole_coupling_size_MHz": 0.192, "highest_NQR_line_MHz": 0.058}, "Mo2": {"Vzz_1e21_V_per_m2": -1.93, "asymmetry": 0.0, "isotope": "95Mo", "quadrupole_coupling_size_MHz": 1.03, "highest_NQR_line_MHz": 0.308}}}, "structure": {"cell": {"a": 4.387, "c": 19.275}, "sites": [["Ti", "6c", 0, 0, 0.4258], ["V", "6c", 0, 0, 0.2872], ["Mo", "3a", 0, 0, 0], ["Mo", "6c", 0, 0, 0.1457]], "relaxed_in": "r²SCAN", "starting_structure": "a calculated one from the Alexandria database"}, "ground_state": {"method": "r²SCAN", "program": "dft", "energy_above_hull_meV_per_atom": 38, "magnetic_order": "ferromagnetic"}, "notes_on_the_results": {"notes": ["At V, a coarser mesh of k-points changes the gradient by 7%.", "By Löwdin's projections, V's d orbitals hold 3.93 electrons, and dxy + dx²−y² − (dxz + dyz)/2 − dz² is +0.04, with z along the axis of Vzz. These counts move charge from anions to cations, so they compare only between sites with like neighbours, and to about 0.03 electron. A positive imbalance makes Vzz more positive, but uneven p orbitals, which aren't counted, often outweigh it.", "At Ti, Mo1 and Mo2, a coarser mesh of k-points may change the gradient by up to a quarter, or by 0.04 × 10²¹ V/m² where it is small."]}, "run_times": {"this_property": ["r²SCAN single point with electric field gradients, 2 runs (7 atoms, spin-polarised): 37 s (2,048 k-points) and 55 s (4,000 k-points) on 16 vCPUs.", "r²SCAN single point (7 atoms, 864 k-points, spin-polarised): 87 s on 4 vCPUs (Intel Xeon).", "Together these used 30 vCPU-minutes."]}}